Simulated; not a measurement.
{"material": "amorphous Zn₀.₆Sc₀.₄O₁.₂ on GaN", "family": "amorphous insulators on GaN and silicon carbide", "design": {"channel": "GaN", "host": "Zn", "guest": "Sc", "share": 0.4, "nitrogen": 0}, "what": "one periodic stack of amorphous Zn₀.₆Sc₀.₄O₁.₂ and GaN(0001), with two interfaces", "formula": "Ga120Sc24Zn36H18N120O81", "method": "Quenched from the melt with the learned potential PET-MAD, and partly relaxed in r²SCAN with the channel's inner planes held. The barriers use this stack's line-up, HSE06 edges for the channel, and dielectric-dependent PBE0 edges for the vibrating glass. The channel is two mirrored halves, whose backs are capped with hydrogen and face each other across a gap.", "check_against_measurements": {"summary": "Barriers for holes were compared with 18 photoemission values from three groups, mostly of simple oxides on GaN. A change of insulator within one group's values was 0.63 eV off, against 1.03 eV for predicting no change, but among the metal oxides alone it was hardly better than predicting no change. Barriers for electrons failed the same check (1.6 eV off, no better than no change), and oxynitrides, the interface's own dipole and the other properties are unchecked.", "properties": {"barrier for holes": {"bar": "missed, with an error in a change of 0.63 eV, where 0.5 was allowed and predicting no change gives 1.03", "least_change_taken_as_resolved": "0.65 eV"}}, "failed": {"barrier for electrons": "an error in a change of 1.63 eV, against a bar of 0.50 and 1.60 for predicting no change"}}, "known_limit": "Against 12 measured cases on GaN and SiC, ten of this method's conduction edges were within about 0.8 eV, as often high as low. MgO's was about 3 eV too low, and that of an oxide of Al and Ti 1.5 eV too high. So a change in the barrier for electrons between insulators was no better than predicting none.", "caveats": ["By our own rule, a cell is partly crystallised if its cations' strongest Bragg peak is over half a perfect crystal's. Glassy ones have 0.15 to 0.4 of it, and some lie between.", "The hybrid's gaps of these glasses can miss those of real films by about 2 eV either way. Silica's is 9.9 eV against a measured 8.9 (Afanas'ev and Stesmans, 2000), and MgO's barriers on GaN are 2.3 eV for holes and 0.1 for electrons, against a measured 1.2 and 2.8 (Supardan and colleagues, 2019)."], "against_photoemission": "This very pair wasn't compared. In the check's ZnO on GaN, the barrier for holes is 0.71 eV below one group's measured value. This design may miss by another amount.", "quench_ps": 14.1, "partly_crystallised": false, "strongest_bragg_peak_of_the_cations": 0.376, "barriers_ev": {"electrons": 0.34, "holes": 0.884}, "r2scan_gap_at_one_k_point_ev": 2.151, "largest_force_left_ev_angstrom": 0.037, "structure_from_learned_potential": {"lattice_angstrom": [[9.567, 5.524, 0.0], [-9.567, 5.524, 0.0], [0.0, 0.0, 47.263]], "sites_fractional": [["Ga", 0.0014, 0.4988, 0.5926], ["Ga", 0.1667, 0.8347, 0.593], ["Ga", 0.0034, 0.0003, 0.5938], ["Ga", 0.1699, 0.3332, 0.5934], ["Ga", 0.3347, 0.6682, 0.5942], ["Ga", 0.3386, 0.169, 0.5938], ["Ga", 0.5053, 0.5023, 0.5923], ["Ga", 0.6696, 0.8344, 0.5955], ["Ga", 0.5003, 0.0009, 0.5945], ["Ga", 0.6709, 0.3334, 0.5931], ["Ga", 0.8337, 0.6658, 0.593], ["Ga", 0.8366, 0.1698, 0.5945], ["N", 0.1691, 0.6682, 0.5803], ["N", 0.334, 0.0011, 0.58], ["N", 0.1698, 0.1666, 0.5804], ["N", 0.3357, 0.5021, 0.5805], ["N", 0.5024, 0.834, 0.5814], ["N", 0.5039, 0.3342, 0.5798], ["N", 0.6698, 0.6701, 0.5797], ["N", 0.8358, 0.001, 0.5814], ["N", 0.6681, 0.1647, 0.5804], ["N", 0.8358, 0.5006, 0.5796], ["N", 0.0001, 0.8336, 0.5799], ["N", 0.0042, 0.3337, 0.5797], ["Ga", 0.1672, 0.6669, 0.5388], ["Ga", 0.3336, 0.0003, 0.5388], ["Ga", 0.1671, 0.1666, 0.5389], ["Ga", 0.3334, 0.5004, 0.5389], ["Ga", 0.5006, 0.8335, 0.5394], ["Ga", 0.5005, 0.3332, 0.5386], ["Ga", 0.6673, 0.6677, 0.5387], ["Ga", 0.8334, 0.0, 0.5395], ["Ga", 0.6669, 0.1661, 0.539], ["Ga", 0.8335, 0.5001, 0.5385], ["Ga", 0.9999, 0.8334, 0.5386], ["Ga", 0.0004, 0.333, 0.5386], ["N", 0.0, 0.5, 0.5252], ["N", 0.1667, 0.8333, 0.5252], ["N", 0.0, 0.0, 0.5252], ["N", 0.1667, 0.3333, 0.5252], ["N", 0.3333, 0.6667, 0.5252], ["N", 0.3333, 0.1667, 0.5252], ["N", 0.5, 0.5, 0.5252], ["N", 0.6667, 0.8333, 0.5252], ["N", 0.5, 0.0, 0.5252], ["N", 0.6667, 0.3333, 0.5252], ["N", 0.8333, 0.6667, 0.5252], ["N", 0.8333, 0.1667, 0.5252], ["Ga", 0.0, 0.5, 0.4837], ["Ga", 0.1667, 0.8333, 0.4837], ["Ga", 0.0, 0.0, 0.4837], ["Ga", 0.1667, 0.3333, 0.4837], ["Ga", 0.3333, 0.6667, 0.4837], ["Ga", 0.3333, 0.1667, 0.4837], ["Ga", 0.5, 0.5, 0.4837], ["Ga", 0.6667, 0.8333, 0.4837], ["Ga", 0.5, 0.0, 0.4837], ["Ga", 0.6667, 0.3333, 0.4837], ["Ga", 0.8333, 0.6667, 0.4837], ["Ga", 0.8333, 0.1667, 0.4837], ["N", 0.1667, 0.6667, 0.4702], ["N", 0.3333, 1.0, 0.4702], ["N", 0.1667, 0.1667, 0.4702], ["N", 0.3333, 0.5, 0.4702], ["N", 0.5, 0.8333, 0.4702], ["N", 0.5, 0.3333, 0.4702], ["N", 0.6667, 0.6667, 0.4702], ["N", 0.8333, 1.0, 0.4702], ["N", 0.6667, 0.1667, 0.4702], ["N", 0.8333, 0.5, 0.4702], ["N", 0.0, 0.8333, 0.4702], ["N", 1.0, 0.3333, 0.4702], ["Ga", 0.1667, 0.6667, 0.4288], ["Ga", 0.3333, 1.0, 0.4288], ["Ga", 0.1667, 0.1667, 0.4288], ["Ga", 0.3333, 0.5, 0.4288], ["Ga", 0.5, 0.8333, 0.4288], ["Ga", 0.5, 0.3333, 0.4288], ["Ga", 0.6667, 0.6667, 0.4288], ["Ga", 0.8333, 1.0, 0.4288], ["Ga", 0.6667, 0.1667, 0.4288], ["Ga", 0.8333, 0.5, 0.4288], ["Ga", 0.0, 0.8333, 0.4288], ["Ga", 1.0, 0.3333, 0.4288], ["N", 0.0, 0.5, 0.4152], ["N", 0.1667, 0.8333, 0.4152], ["N", 0.0, 0.0, 0.4152], ["N", 0.1667, 0.3333, 0.4152], ["N", 0.3333, 0.6667, 0.4152], ["N", 0.3333, 0.1667, 0.4152], ["N", 0.5, 0.5, 0.4152], ["N", 0.6667, 0.8333, 0.4152], ["N", 0.5, 0.0, 0.4152], ["N", 0.6667, 0.3333, 0.4152], ["N", 0.8333, 0.6667, 0.4152], ["N", 0.8333, 0.1667, 0.4152], ["Ga", 0.0, 0.5, 0.3738], ["Ga", 0.1667, 0.8333, 0.3738], ["Ga", 0.0, 0.0, 0.3738], ["Ga", 0.1667, 0.3333, 0.3738], ["Ga", 0.3333, 0.6667, 0.3738], ["Ga", 0.3333, 0.1667, 0.3738], ["Ga", 0.5, 0.5, 0.3738], ["Ga", 0.6667, 0.8333, 0.3738], ["Ga", 0.5, 0.0, 0.3738], ["Ga", 0.6667, 0.3333, 0.3738], ["Ga", 0.8333, 0.6667, 0.3738], ["Ga", 0.8333, 0.1667, 0.3738], ["N", 0.1667, 0.6667, 0.3603], ["N", 0.3333, 1.0, 0.3603], ["N", 0.1667, 0.1667, 0.3603], ["N", 0.3333, 0.5, 0.3603], ["N", 0.5, 0.8333, 0.3603], ["N", 0.5, 0.3333, 0.3603], ["N", 0.6667, 0.6667, 0.3603], ["N", 0.8333, 1.0, 0.3603], ["N", 0.6667, 0.1667, 0.3603], ["N", 0.8333, 0.5, 0.3603], ["N", 0.0, 0.8333, 0.3603], ["N", 1.0, 0.3333, 0.3603], ["H", 0.3333, 1.0, 0.3387], ["H", 0.1667, 0.1667, 0.3387], ["H", 0.3333, 0.5, 0.3387], ["H", 0.5, 0.8333, 0.3387], ["H", 0.6667, 0.6667, 0.3387], ["H", 0.6667, 0.1667, 0.3387], ["H", 0.8333, 0.5, 0.3387], ["H", 0.0, 0.8333, 0.3387], ["H", 1.0, 0.3333, 0.3387], ["Ga", 1.0, 0.4983, 0.9987], ["Ga", 0.167, 0.8329, 0.9972], ["Ga", 1.0, 0.0005, 0.0005], ["Ga", 0.1689, 0.3347, 0.9998], ["Ga", 0.3319, 0.6653, 0.9994], ["Ga", 0.3332, 0.1676, 0.0009], ["Ga", 0.5014, 0.5028, 0.9994], ["Ga", 0.6656, 0.8351, 0.9989], ["Ga", 0.5003, 0.0035, 0.0], ["Ga", 0.6681, 0.3368, 0.0014], ["Ga", 0.8349, 0.6664, 0.9995], ["Ga", 0.8341, 0.1662, 0.9996], ["N", 0.1659, 0.6667, 0.0124], ["N", 0.3316, 0.9988, 0.0131], ["N", 0.1667, 0.1676, 0.0141], ["N", 0.3352, 0.5018, 0.0135], ["N", 0.4987, 0.8344, 0.0127], ["N", 0.5002, 0.3361, 0.0138], ["N", 0.668, 0.6694, 0.0127], ["N", 0.8315, 0.9988, 0.0136], ["N", 0.6676, 0.1681, 0.0135], ["N", 0.8361, 0.5013, 0.0139], ["N", 0.0022, 0.8334, 0.0127], ["N", 0.0008, 0.333, 0.013], ["Ga", 0.1665, 0.6669, 0.0541], ["Ga", 0.3326, 0.9992, 0.0545], ["Ga", 0.1666, 0.167, 0.055], ["Ga", 0.3337, 0.5003, 0.0547], ["Ga", 0.5, 0.8333, 0.0544], ["Ga", 0.5, 0.334, 0.055], ["Ga", 0.667, 0.6672, 0.0544], ["Ga", 0.8329, 0.9997, 0.0548], ["Ga", 0.667, 0.1667, 0.0549], ["Ga", 0.8343, 0.5005, 0.0549], ["Ga", 0.0008, 0.8333, 0.0543], ["Ga", 0.0002, 0.3335, 0.0545], ["N", 0.0, 0.5, 0.0685], ["N", 0.1667, 0.8333, 0.0685], ["N", 0.0, 0.0, 0.0685], ["N", 0.1667, 0.3333, 0.0685], ["N", 0.3333, 0.6667, 0.0685], ["N", 0.3333, 0.1667, 0.0685], ["N", 0.5, 0.5, 0.0685], ["N", 0.6667, 0.8333, 0.0685], ["N", 0.5, 0.0, 0.0685], ["N", 0.6667, 0.3333, 0.0685], ["N", 0.8333, 0.6667, 0.0685], ["N", 0.8333, 0.1667, 0.0685], ["Ga", 0.0, 0.5, 0.1099], ["Ga", 0.1667, 0.8333, 0.1099], ["Ga", 0.0, 0.0, 0.1099], ["Ga", 0.1667, 0.3333, 0.1099], ["Ga", 0.3333, 0.6667, 0.1099], ["Ga", 0.3333, 0.1667, 0.1099], ["Ga", 0.5, 0.5, 0.1099], ["Ga", 0.6667, 0.8333, 0.1099], ["Ga", 0.5, 0.0, 0.1099], ["Ga", 0.6667, 0.3333, 0.1099], ["Ga", 0.8333, 0.6667, 0.1099], ["Ga", 0.8333, 0.1667, 0.1099], ["N", 0.1667, 0.6667, 0.1234], ["N", 0.3333, 1.0, 0.1234], ["N", 0.1667, 0.1667, 0.1234], ["N", 0.3333, 0.5, 0.1234], ["N", 0.5, 0.8333, 0.1234], ["N", 0.5, 0.3333, 0.1234], ["N", 0.6667, 0.6667, 0.1234], ["N", 0.8333, 1.0, 0.1234], ["N", 0.6667, 0.1667, 0.1234], ["N", 0.8333, 0.5, 0.1234], ["N", 0.0, 0.8333, 0.1234], ["N", 1.0, 0.3333, 0.1234], ["Ga", 0.1667, 0.6667, 0.1649], ["Ga", 0.3333, 1.0, 0.1649], ["Ga", 0.1667, 0.1667, 0.1649], ["Ga", 0.3333, 0.5, 0.1649], ["Ga", 0.5, 0.8333, 0.1649], ["Ga", 0.5, 0.3333, 0.1649], ["Ga", 0.6667, 0.6667, 0.1649], ["Ga", 0.8333, 1.0, 0.1649], ["Ga", 0.6667, 0.1667, 0.1649], ["Ga", 0.8333, 0.5, 0.1649], ["Ga", 0.0, 0.8333, 0.1649], ["Ga", 1.0, 0.3333, 0.1649], ["N", 0.0, 0.5, 0.1784], ["N", 0.1667, 0.8333, 0.1784], ["N", 0.0, 0.0, 0.1784], ["N", 0.1667, 0.3333, 0.1784], ["N", 0.3333, 0.6667, 0.1784], ["N", 0.3333, 0.1667, 0.1784], ["N", 0.5, 0.5, 0.1784], ["N", 0.6667, 0.8333, 0.1784], ["N", 0.5, 0.0, 0.1784], ["N", 0.6667, 0.3333, 0.1784], ["N", 0.8333, 0.6667, 0.1784], ["N", 0.8333, 0.1667, 0.1784], ["Ga", 0.0, 0.5, 0.2198], ["Ga", 0.1667, 0.8333, 0.2198], ["Ga", 0.0, 0.0, 0.2198], ["Ga", 0.1667, 0.3333, 0.2198], ["Ga", 0.3333, 0.6667, 0.2198], ["Ga", 0.3333, 0.1667, 0.2198], ["Ga", 0.5, 0.5, 0.2198], ["Ga", 0.6667, 0.8333, 0.2198], ["Ga", 0.5, 0.0, 0.2198], ["Ga", 0.6667, 0.3333, 0.2198], ["Ga", 0.8333, 0.6667, 0.2198], ["Ga", 0.8333, 0.1667, 0.2198], ["N", 0.1667, 0.6667, 0.2333], ["N", 0.3333, 1.0, 0.2333], ["N", 0.1667, 0.1667, 0.2333], ["N", 0.3333, 0.5, 0.2333], ["N", 0.5, 0.8333, 0.2333], ["N", 0.5, 0.3333, 0.2333], ["N", 0.6667, 0.6667, 0.2333], ["N", 0.8333, 1.0, 0.2333], ["N", 0.6667, 0.1667, 0.2333], ["N", 0.8333, 0.5, 0.2333], ["N", 0.0, 0.8333, 0.2333], ["N", 1.0, 0.3333, 0.2333], ["H", 0.3333, 1.0, 0.2549], ["H", 0.1667, 0.1667, 0.2549], ["H", 0.3333, 0.5, 0.2549], ["H", 0.5, 0.8333, 0.2549], ["H", 0.6667, 0.6667, 0.2549], ["H", 0.6667, 0.1667, 0.2549], ["H", 0.8333, 0.5, 0.2549], ["H", 0.0, 0.8333, 0.2549], ["H", 1.0, 0.3333, 0.2549], ["O", 0.4874, 0.1764, 0.9123], ["Sc", 0.1481, 0.9648, 0.83], ["Zn", 0.1626, 0.6576, 0.9362], ["O", 0.3366, 0.173, 0.9619], ["Sc", 0.336, 0.5009, 0.9348], ["O", 0.0008, 0.0131, 0.9619], ["Sc", 0.0271, 0.1739, 0.8368], ["O", 0.4221, 0.8504, 0.6913], ["O", 0.7265, 0.9624, 0.8954], ["Zn", 0.1811, 0.0165, 0.6527], ["O", 0.9961, 0.4933, 0.9594], ["Zn", 0.3578, 0.9146, 0.7814], ["O", 0.5024, 0.3202, 0.8636], ["O", 0.5459, 0.9446, 0.7792], ["O", 0.2279, 0.2179, 0.6853], ["O", 0.682, 0.3315, 0.632], ["Sc", 0.159, 0.1673, 0.9387], ["O", 0.8056, 0.8706, 0.754], ["O", 0.6573, 0.8385, 0.9588], ["Sc", 0.9019, 0.6537, 0.7078], ["O", 0.3919, 0.834, 0.9085], ["Sc", 0.9948, 0.6814, 0.789], ["Zn", 0.9941, 0.1574, 0.65], ["O", 0.2211, 0.1791, 0.847], ["O", 0.927, 0.1084, 0.6892], ["Sc", 0.3173, 0.1618, 0.8864], ["Sc", 0.8355, 0.3272, 0.6602], ["Sc", 0.1024, 0.2527, 0.708], ["Zn", 0.5197, 0.1743, 0.6538], ["Zn", 0.0249, 0.8336, 0.9313], ["O", 0.6721, 0.8232, 0.6351], ["O", 0.8257, 0.157, 0.9604], ["Zn", 0.8536, 0.8856, 0.8818], ["Zn", 0.9981, 0.6538, 0.6503], ["O", 0.7158, 0.8444, 0.8086], ["Sc", 0.2118, 0.2487, 0.7669], ["O", 0.8268, 0.1516, 0.8298], ["Zn", 0.8386, 0.828, 0.6502], ["Zn", 0.6854, 0.6829, 0.9413], ["O", 0.156, 0.8324, 0.6324], ["O", 0.0537, 0.1629, 0.7958], ["Sc", 0.2545, 0.8323, 0.7171], ["O", 0.5203, 0.8586, 0.849], ["O", 0.5041, 0.0129, 0.9601], ["O", 0.183, 0.0206, 0.914], ["O", 0.121, 0.699, 0.6863], ["Zn", 0.1628, 0.4885, 0.6481], ["O", 0.3485, 0.1801, 0.6334], ["O", 0.061, 0.3934, 0.6839], ["Zn", 0.5062, 0.6655, 0.65], ["Zn", 0.3383, 0.0083, 0.9383], ["Sc", 0.3628, 0.3497, 0.6565], ["O", 0.2815, 0.6712, 0.7328], ["Zn", 0.328, 0.5669, 0.7613], ["Zn", 0.5345, 0.7985, 0.8899], ["O", 0.5003, 0.6233, 0.9053], ["Zn", 0.988, 0.3262, 0.9337], ["Zn", 0.1462, 0.5501, 0.7068], ["Sc", 0.827, 0.7633, 0.8286], ["O", 0.1971, 0.3829, 0.7425], ["Sc", 0.8686, 0.9441, 0.7139], ["O", 0.0049, 0.7489, 0.8354], ["Zn", 0.1098, 0.9375, 0.7536], ["O", 0.1454, 0.3911, 0.8422], ["O", 0.3296, 0.6682, 0.6352], ["O", 0.5037, 0.5385, 0.8376], ["O", 0.8313, 0.6541, 0.9607], ["Sc", 0.518, 0.464, 0.7159], ["O", 0.3408, 0.5984, 0.8008], ["O", 0.5067, 0.5092, 0.9594], ["O", 0.1861, 0.6574, 0.8579], ["Zn", 0.3289, 0.1389, 0.71], ["O", 0.6276, 0.17, 0.8538], ["O", 0.6603, 0.8908, 0.7129], ["Zn", 0.451, 0.2185, 0.775], ["O", 0.3368, 0.3246, 0.9136], ["O", 0.7664, 0.617, 0.7949], ["O", 0.806, 0.3147, 0.9157], ["O", 0.6649, 0.4708, 0.9108], ["O", 0.7433, 0.6952, 0.8654], ["O", 0.5141, 0.5054, 0.6313], ["O", 0.0277, 0.8915, 0.7916], ["Sc", 0.8427, 0.0053, 0.9355], ["O", 0.7159, 0.5617, 0.7272], ["Sc", 0.4675, 0.1702, 0.8348], ["O", 0.6641, 0.1828, 0.68], ["O", 0.1959, 0.7498, 0.7948], ["Zn", 0.1631, 0.4886, 0.8766], ["O", 0.4063, 0.2801, 0.7394], ["O", 0.2867, 0.9901, 0.6831], ["O", 0.8903, 0.8113, 0.689], ["O", 0.8586, 0.1942, 0.6329], ["O", 0.8541, 0.8339, 0.9198], ["O", 0.4735, 0.9952, 0.6331], ["O", 0.3356, 0.0623, 0.8019], ["Sc", 0.6704, 0.311, 0.8864], ["Zn", 0.6212, 0.0116, 0.6925], ["Zn", 0.662, 0.9881, 0.812], ["O", 0.1855, 0.343, 0.9608], ["O", 0.0043, 0.1683, 0.916], ["Zn", 0.7098, 0.666, 0.7599], ["O", 0.3816, 0.3466, 0.7931], ["O", 0.3062, 0.9883, 0.7448], ["O", 0.0103, 0.9997, 0.6342], ["O", 0.0791, 0.0862, 0.7366], ["Zn", 0.4637, 0.7113, 0.7092], ["O", 0.4341, 0.5521, 0.685], ["Zn", 0.4845, 0.8386, 0.9446], ["Sc", 0.8448, 0.5083, 0.9358], ["O", 0.9672, 0.4895, 0.8031], ["O", 0.5229, 0.3613, 0.6801], ["O", 0.6142, 0.3006, 0.804], ["Zn", 0.5836, 0.4664, 0.8081], ["Zn", 0.9865, 0.6335, 0.8689], ["Zn", 0.5093, 0.7099, 0.8235], ["O", 0.9586, 0.9663, 0.8466], ["Zn", 0.6983, 0.0534, 0.8651], ["Sc", 0.5721, 0.5299, 0.8787], ["Sc", 0.8019, 0.3352, 0.8245], ["Zn", 0.6162, 0.8545, 0.7555], ["Zn", 0.3169, 0.3777, 0.8306], ["O", 0.845, 0.5083, 0.6773], ["O", 0.0038, 0.4957, 0.6317], ["O", 0.1803, 0.3309, 0.6333], ["Zn", 0.6723, 0.1812, 0.9445], ["O", 0.3328, 0.6609, 0.9597], ["O", 0.6673, 0.3435, 0.9622], ["O", 0.0041, 0.6582, 0.9104], ["O", 0.3097, 0.0006, 0.8583], ["O", 0.1651, 0.493, 0.915], ["Zn", 0.6807, 0.4877, 0.6533], ["O", 0.8321, 0.4436, 0.8589], ["O", 0.834, 0.6628, 0.6324], ["O", 0.5191, 0.6343, 0.7452], ["Sc", 0.5011, 0.3328, 0.9394], ["Zn", 0.906, 0.9769, 0.7863], ["Sc", 0.3226, 0.845, 0.6556], ["O", 0.0325, 0.7369, 0.742], ["Zn", 0.3348, 0.846, 0.8698], ["Sc", 0.1698, 0.5828, 0.8179], ["O", 0.1764, 0.8319, 0.9573]]}, "structure_after_r2scan": {"lattice_angstrom": [[9.567, 5.524, 0.0], [-9.567, 5.524, 0.0], [0.0, 0.0, 47.263]], "sites_fractional": [["Ga", 0.9992, 0.4977, 0.5927], ["Ga", 0.1649, 0.8333, 0.5929], ["Ga", 0.0013, 0.999, 0.5939], ["Ga", 0.1678, 0.3318, 0.5936], ["Ga", 0.3324, 0.6668, 0.5943], ["Ga", 0.3365, 0.1678, 0.594], ["Ga", 0.5033, 0.5011, 0.5924], ["Ga", 0.6673, 0.8331, 0.5956], ["Ga", 0.4983, 0.0, 0.5951], ["Ga", 0.6689, 0.3322, 0.5933], ["Ga", 0.8318, 0.6647, 0.5932], ["Ga", 0.8344, 0.1687, 0.5946], ["N", 0.1672, 0.6669, 0.5802], ["N", 0.3326, 0.0002, 0.5801], ["N", 0.168, 0.1655, 0.5805], ["N", 0.3338, 0.5009, 0.5806], ["N", 0.5005, 0.8333, 0.5816], ["N", 0.502, 0.333, 0.5799], ["N", 0.6681, 0.6689, 0.5798], ["N", 0.834, 0.0001, 0.5815], ["N", 0.666, 0.1636, 0.5805], ["N", 0.8338, 0.4996, 0.5796], ["N", 0.9983, 0.8326, 0.5799], ["N", 0.0024, 0.3327, 0.5798], ["Ga", 0.167, 0.6668, 0.5388], ["Ga", 0.3336, 0.0003, 0.5389], ["Ga", 0.167, 0.1665, 0.5389], ["Ga", 0.3331, 0.5003, 0.5389], ["Ga", 0.5004, 0.8336, 0.5395], ["Ga", 0.5003, 0.333, 0.5387], ["Ga", 0.6672, 0.6676, 0.5387], ["Ga", 0.8331, 0.9999, 0.5395], ["Ga", 0.6665, 0.1659, 0.5391], ["Ga", 0.8333, 0.5, 0.5385], ["Ga", 0.9997, 0.8333, 0.5387], ["Ga", 0.0003, 0.333, 0.5387], ["N", 0.0, 0.5, 0.5252], ["N", 0.1667, 0.8333, 0.5252], ["N", 0.0, 0.0, 0.5252], ["N", 0.1667, 0.3333, 0.5252], ["N", 0.3333, 0.6667, 0.5252], ["N", 0.3333, 0.1667, 0.5252], ["N", 0.5, 0.5, 0.5252], ["N", 0.6667, 0.8333, 0.5252], ["N", 0.5, 0.0, 0.5252], ["N", 0.6667, 0.3333, 0.5252], ["N", 0.8333, 0.6667, 0.5252], ["N", 0.8333, 0.1667, 0.5252], ["Ga", 0.0, 0.5, 0.4837], ["Ga", 0.1667, 0.8333, 0.4837], ["Ga", 0.0, 0.0, 0.4837], ["Ga", 0.1667, 0.3333, 0.4837], ["Ga", 0.3333, 0.6667, 0.4837], ["Ga", 0.3333, 0.1667, 0.4837], ["Ga", 0.5, 0.5, 0.4837], ["Ga", 0.6667, 0.8333, 0.4837], ["Ga", 0.5, 0.0, 0.4837], ["Ga", 0.6667, 0.3333, 0.4837], ["Ga", 0.8333, 0.6667, 0.4837], ["Ga", 0.8333, 0.1667, 0.4837], ["N", 0.1667, 0.6667, 0.4702], ["N", 0.3333, 1.0, 0.4702], ["N", 0.1667, 0.1667, 0.4702], ["N", 0.3333, 0.5, 0.4702], ["N", 0.5, 0.8333, 0.4702], ["N", 0.5, 0.3333, 0.4702], ["N", 0.6667, 0.6667, 0.4702], ["N", 0.8333, 1.0, 0.4702], ["N", 0.6667, 0.1667, 0.4702], ["N", 0.8333, 0.5, 0.4702], ["N", 0.0, 0.8333, 0.4702], ["N", 1.0, 0.3333, 0.4702], ["Ga", 0.1667, 0.6667, 0.4288], ["Ga", 0.3333, 1.0, 0.4288], ["Ga", 0.1667, 0.1667, 0.4288], ["Ga", 0.3333, 0.5, 0.4288], ["Ga", 0.5, 0.8333, 0.4288], ["Ga", 0.5, 0.3333, 0.4288], ["Ga", 0.6667, 0.6667, 0.4288], ["Ga", 0.8333, 1.0, 0.4288], ["Ga", 0.6667, 0.1667, 0.4288], ["Ga", 0.8333, 0.5, 0.4288], ["Ga", 0.0, 0.8333, 0.4288], ["Ga", 1.0, 0.3333, 0.4288], ["N", 0.0, 0.5, 0.4152], ["N", 0.1667, 0.8333, 0.4152], ["N", 0.0, 0.0, 0.4152], ["N", 0.1667, 0.3333, 0.4152], ["N", 0.3333, 0.6667, 0.4152], ["N", 0.3333, 0.1667, 0.4152], ["N", 0.5, 0.5, 0.4152], ["N", 0.6667, 0.8333, 0.4152], ["N", 0.5, 0.0, 0.4152], ["N", 0.6667, 0.3333, 0.4152], ["N", 0.8333, 0.6667, 0.4152], ["N", 0.8333, 0.1667, 0.4152], ["Ga", 0.0, 0.5, 0.3738], ["Ga", 0.1667, 0.8333, 0.3738], ["Ga", 0.0, 0.0, 0.3738], ["Ga", 0.1667, 0.3333, 0.3738], ["Ga", 0.3333, 0.6667, 0.3738], ["Ga", 0.3333, 0.1667, 0.3738], ["Ga", 0.5, 0.5, 0.3738], ["Ga", 0.6667, 0.8333, 0.3738], ["Ga", 0.5, 0.0, 0.3738], ["Ga", 0.6667, 0.3333, 0.3738], ["Ga", 0.8333, 0.6667, 0.3738], ["Ga", 0.8333, 0.1667, 0.3738], ["N", 0.1667, 0.6667, 0.3603], ["N", 0.3333, 1.0, 0.3603], ["N", 0.1667, 0.1667, 0.3603], ["N", 0.3333, 0.5, 0.3603], ["N", 0.5, 0.8333, 0.3603], ["N", 0.5, 0.3333, 0.3603], ["N", 0.6667, 0.6667, 0.3603], ["N", 0.8333, 1.0, 0.3603], ["N", 0.6667, 0.1667, 0.3603], ["N", 0.8333, 0.5, 0.3603], ["N", 0.0, 0.8333, 0.3603], ["N", 1.0, 0.3333, 0.3603], ["H", 0.3333, 1.0, 0.3387], ["H", 0.1667, 0.1667, 0.3387], ["H", 0.3333, 0.5, 0.3387], ["H", 0.5, 0.8333, 0.3387], ["H", 0.6667, 0.6667, 0.3387], ["H", 0.6667, 0.1667, 0.3387], ["H", 0.8333, 0.5, 0.3387], ["H", 0.0, 0.8333, 0.3387], ["H", 1.0, 0.3333, 0.3387], ["Ga", 0.9991, 0.498, 0.9986], ["Ga", 0.1658, 0.8319, 0.9973], ["Ga", 0.9985, 0.9998, 0.0007], ["Ga", 0.1679, 0.334, 0.0002], ["Ga", 0.3305, 0.6643, 0.9997], ["Ga", 0.3319, 0.1668, 0.0011], ["Ga", 0.5001, 0.5019, 0.9997], ["Ga", 0.6646, 0.8346, 0.9991], ["Ga", 0.4992, 0.003, 0.0002], ["Ga", 0.6672, 0.3364, 0.0014], ["Ga", 0.8333, 0.6657, 0.9993], ["Ga", 0.8331, 0.1657, 0.9999], ["N", 0.1648, 0.6661, 0.0125], ["N", 0.3306, 0.9981, 0.0131], ["N", 0.1655, 0.1668, 0.0141], ["N", 0.3343, 0.5012, 0.0137], ["N", 0.4978, 0.834, 0.0128], ["N", 0.4993, 0.3353, 0.0139], ["N", 0.667, 0.6689, 0.0128], ["N", 0.8305, 0.9984, 0.0137], ["N", 0.6667, 0.1678, 0.0136], ["N", 0.8354, 0.5012, 0.0138], ["N", 0.0009, 0.8327, 0.0126], ["N", 0.9999, 0.3328, 0.0131], ["Ga", 0.1662, 0.6668, 0.0541], ["Ga", 0.3324, 0.999, 0.0546], ["Ga", 0.1664, 0.1669, 0.055], ["Ga", 0.3336, 0.5002, 0.0548], ["Ga", 0.4998, 0.8333, 0.0545], ["Ga", 0.4999, 0.3339, 0.055], ["Ga", 0.667, 0.6672, 0.0544], ["Ga", 0.8328, 0.9997, 0.0548], ["Ga", 0.6668, 0.1667, 0.0549], ["Ga", 0.8343, 0.5006, 0.0548], ["Ga", 0.0006, 0.8331, 0.0542], ["Ga", 0.0, 0.3336, 0.0545], ["N", 0.0, 0.5, 0.0685], ["N", 0.1667, 0.8333, 0.0685], ["N", 0.0, 0.0, 0.0685], ["N", 0.1667, 0.3333, 0.0685], ["N", 0.3333, 0.6667, 0.0685], ["N", 0.3333, 0.1667, 0.0685], ["N", 0.5, 0.5, 0.0685], ["N", 0.6667, 0.8333, 0.0685], ["N", 0.5, 0.0, 0.0685], ["N", 0.6667, 0.3333, 0.0685], ["N", 0.8333, 0.6667, 0.0685], ["N", 0.8333, 0.1667, 0.0685], ["Ga", 0.0, 0.5, 0.1099], ["Ga", 0.1667, 0.8333, 0.1099], ["Ga", 0.0, 0.0, 0.1099], ["Ga", 0.1667, 0.3333, 0.1099], ["Ga", 0.3333, 0.6667, 0.1099], ["Ga", 0.3333, 0.1667, 0.1099], ["Ga", 0.5, 0.5, 0.1099], ["Ga", 0.6667, 0.8333, 0.1099], ["Ga", 0.5, 0.0, 0.1099], ["Ga", 0.6667, 0.3333, 0.1099], ["Ga", 0.8333, 0.6667, 0.1099], ["Ga", 0.8333, 0.1667, 0.1099], ["N", 0.1667, 0.6667, 0.1234], ["N", 0.3333, 1.0, 0.1234], ["N", 0.1667, 0.1667, 0.1234], ["N", 0.3333, 0.5, 0.1234], ["N", 0.5, 0.8333, 0.1234], ["N", 0.5, 0.3333, 0.1234], ["N", 0.6667, 0.6667, 0.1234], ["N", 0.8333, 1.0, 0.1234], ["N", 0.6667, 0.1667, 0.1234], ["N", 0.8333, 0.5, 0.1234], ["N", 0.0, 0.8333, 0.1234], ["N", 1.0, 0.3333, 0.1234], ["Ga", 0.1667, 0.6667, 0.1649], ["Ga", 0.3333, 1.0, 0.1649], ["Ga", 0.1667, 0.1667, 0.1649], ["Ga", 0.3333, 0.5, 0.1649], ["Ga", 0.5, 0.8333, 0.1649], ["Ga", 0.5, 0.3333, 0.1649], ["Ga", 0.6667, 0.6667, 0.1649], ["Ga", 0.8333, 1.0, 0.1649], ["Ga", 0.6667, 0.1667, 0.1649], ["Ga", 0.8333, 0.5, 0.1649], ["Ga", 0.0, 0.8333, 0.1649], ["Ga", 1.0, 0.3333, 0.1649], ["N", 0.0, 0.5, 0.1784], ["N", 0.1667, 0.8333, 0.1784], ["N", 0.0, 0.0, 0.1784], ["N", 0.1667, 0.3333, 0.1784], ["N", 0.3333, 0.6667, 0.1784], ["N", 0.3333, 0.1667, 0.1784], ["N", 0.5, 0.5, 0.1784], ["N", 0.6667, 0.8333, 0.1784], ["N", 0.5, 0.0, 0.1784], ["N", 0.6667, 0.3333, 0.1784], ["N", 0.8333, 0.6667, 0.1784], ["N", 0.8333, 0.1667, 0.1784], ["Ga", 0.0, 0.5, 0.2198], ["Ga", 0.1667, 0.8333, 0.2198], ["Ga", 0.0, 0.0, 0.2198], ["Ga", 0.1667, 0.3333, 0.2198], ["Ga", 0.3333, 0.6667, 0.2198], ["Ga", 0.3333, 0.1667, 0.2198], ["Ga", 0.5, 0.5, 0.2198], ["Ga", 0.6667, 0.8333, 0.2198], ["Ga", 0.5, 0.0, 0.2198], ["Ga", 0.6667, 0.3333, 0.2198], ["Ga", 0.8333, 0.6667, 0.2198], ["Ga", 0.8333, 0.1667, 0.2198], ["N", 0.1667, 0.6667, 0.2333], ["N", 0.3333, 1.0, 0.2333], ["N", 0.1667, 0.1667, 0.2333], ["N", 0.3333, 0.5, 0.2333], ["N", 0.5, 0.8333, 0.2333], ["N", 0.5, 0.3333, 0.2333], ["N", 0.6667, 0.6667, 0.2333], ["N", 0.8333, 1.0, 0.2333], ["N", 0.6667, 0.1667, 0.2333], ["N", 0.8333, 0.5, 0.2333], ["N", 0.0, 0.8333, 0.2333], ["N", 1.0, 0.3333, 0.2333], ["H", 0.3333, 1.0, 0.2549], ["H", 0.1667, 0.1667, 0.2549], ["H", 0.3333, 0.5, 0.2549], ["H", 0.5, 0.8333, 0.2549], ["H", 0.6667, 0.6667, 0.2549], ["H", 0.6667, 0.1667, 0.2549], ["H", 0.8333, 0.5, 0.2549], ["H", 0.0, 0.8333, 0.2549], ["H", 1.0, 0.3333, 0.2549], ["O", 0.481, 0.1721, 0.9125], ["Sc", 0.1381, 0.9593, 0.8303], ["Zn", 0.1675, 0.663, 0.9342], ["O", 0.3327, 0.1709, 0.9622], ["Sc", 0.3313, 0.4976, 0.9356], ["O", 0.9965, 0.0116, 0.9621], ["Sc", 0.0157, 0.1672, 0.837], ["O", 0.4153, 0.8489, 0.6916], ["O", 0.7154, 0.9574, 0.8959], ["Zn", 0.1754, 0.0084, 0.6518], ["O", 0.9936, 0.4919, 0.9593], ["Zn", 0.3458, 0.9106, 0.7816], ["O", 0.4945, 0.3145, 0.8639], ["O", 0.535, 0.9395, 0.7791], ["O", 0.234, 0.2303, 0.688], ["O", 0.6774, 0.3297, 0.6322], ["Sc", 0.1545, 0.165, 0.9392], ["O", 0.7943, 0.864, 0.7543], ["O", 0.6552, 0.8376, 0.9591], ["Sc", 0.8832, 0.6426, 0.7086], ["O", 0.3737, 0.8209, 0.91], ["Sc", 0.9823, 0.6737, 0.7892], ["Zn", 0.9882, 0.1539, 0.6502], ["O", 0.2104, 0.1732, 0.8474], ["O", 0.9234, 0.1029, 0.6891], ["Sc", 0.3098, 0.159, 0.8867], ["Sc", 0.8296, 0.3241, 0.6601], ["Sc", 0.0943, 0.2504, 0.7088], ["Zn", 0.514, 0.1738, 0.6546], ["Zn", 0.0205, 0.8317, 0.9314], ["O", 0.6676, 0.8203, 0.6351], ["O", 0.8232, 0.1555, 0.9608], ["Zn", 0.8414, 0.8788, 0.882], ["Zn", 0.9925, 0.6508, 0.6507], ["O", 0.7028, 0.838, 0.8093], ["Sc", 0.2032, 0.2414, 0.7675], ["O", 0.816, 0.1448, 0.8295], ["Zn", 0.8338, 0.8251, 0.6505], ["Zn", 0.6792, 0.6805, 0.9406], ["O", 0.1524, 0.8295, 0.6322], ["O", 0.044, 0.1539, 0.796], ["Sc", 0.2433, 0.8264, 0.7168], ["O", 0.5062, 0.8492, 0.8509], ["O", 0.5011, 0.0113, 0.9603], ["O", 0.1784, 0.0182, 0.9146], ["O", 0.1212, 0.6955, 0.6848], ["Zn", 0.1567, 0.4849, 0.6482], ["O", 0.342, 0.1769, 0.6337], ["O", 0.0528, 0.3883, 0.6839], ["Zn", 0.5014, 0.6628, 0.6501], ["Zn", 0.3342, 0.0054, 0.9385], ["Sc", 0.3569, 0.3471, 0.6565], ["O", 0.271, 0.6656, 0.7325], ["Zn", 0.3162, 0.5624, 0.7616], ["Zn", 0.5227, 0.791, 0.8911], ["O", 0.5028, 0.6235, 0.9076], ["Zn", 0.9843, 0.3254, 0.9339], ["Zn", 0.1386, 0.547, 0.706], ["Sc", 0.8166, 0.7578, 0.8291], ["O", 0.1857, 0.376, 0.7438], ["Sc", 0.8596, 0.9387, 0.7142], ["O", 0.9942, 0.7435, 0.8357], ["Zn", 0.0952, 0.9274, 0.7539], ["O", 0.1326, 0.3839, 0.8422], ["O", 0.325, 0.6653, 0.6352], ["O", 0.4894, 0.5326, 0.8389], ["O", 0.8256, 0.651, 0.9605], ["Sc", 0.5028, 0.4539, 0.7157], ["O", 0.3307, 0.5952, 0.8011], ["O", 0.5022, 0.5046, 0.9599], ["O", 0.1754, 0.6507, 0.8583], ["Zn", 0.31, 0.1272, 0.7118], ["O", 0.6188, 0.1646, 0.8539], ["O", 0.6527, 0.8881, 0.7129], ["Zn", 0.4463, 0.2192, 0.7759], ["O", 0.3333, 0.3228, 0.9138], ["O", 0.7537, 0.6111, 0.7955], ["O", 0.801, 0.3118, 0.9159], ["O", 0.6595, 0.4659, 0.9108], ["O", 0.7329, 0.689, 0.8658], ["O", 0.5097, 0.5035, 0.6314], ["O", 0.0159, 0.8838, 0.7919], ["Sc", 0.838, 0.0036, 0.9356], ["O", 0.7002, 0.553, 0.7279], ["Sc", 0.4581, 0.1638, 0.8351], ["O", 0.6596, 0.1814, 0.6805], ["O", 0.1838, 0.7451, 0.7951], ["Zn", 0.1533, 0.4816, 0.8766], ["O", 0.3965, 0.2735, 0.7403], ["O", 0.2759, 0.9862, 0.6834], ["O", 0.8781, 0.8032, 0.6894], ["O", 0.8535, 0.1913, 0.633], ["O", 0.8508, 0.8335, 0.9199], ["O", 0.4691, 0.9939, 0.6337], ["O", 0.3255, 0.0586, 0.8019], ["Sc", 0.6637, 0.3058, 0.8868], ["Zn", 0.6128, 0.0074, 0.692], ["Zn", 0.6573, 0.9868, 0.8107], ["O", 0.1836, 0.3405, 0.9614], ["O", 0.0001, 0.167, 0.9165], ["Zn", 0.6941, 0.6587, 0.7606], ["O", 0.3711, 0.3421, 0.794], ["O", 0.2907, 0.9796, 0.7446], ["O", 0.0062, 0.9972, 0.6344], ["O", 0.0696, 0.0801, 0.7367], ["Zn", 0.456, 0.7078, 0.7094], ["O", 0.4268, 0.5502, 0.6849], ["Zn", 0.4818, 0.8366, 0.9454], ["Sc", 0.8428, 0.5071, 0.9359], ["O", 0.9566, 0.4848, 0.8034], ["O", 0.5206, 0.3616, 0.6797], ["O", 0.6049, 0.2978, 0.8047], ["Zn", 0.5709, 0.4625, 0.8091], ["Zn", 0.9788, 0.629, 0.8693], ["Zn", 0.4981, 0.705, 0.8241], ["O", 0.9478, 0.9603, 0.8467], ["Zn", 0.6827, 0.0414, 0.8647], ["Sc", 0.5622, 0.5229, 0.8796], ["Sc", 0.7917, 0.3299, 0.8248], ["Zn", 0.6045, 0.8491, 0.7552], ["Zn", 0.3046, 0.3713, 0.8313], ["O", 0.8396, 0.5041, 0.6776], ["O", 0.9991, 0.4937, 0.6318], ["O", 0.1754, 0.3281, 0.6336], ["Zn", 0.6696, 0.1783, 0.9448], ["O", 0.3313, 0.6583, 0.9602], ["O", 0.6638, 0.3406, 0.9623], ["O", 0.0007, 0.6569, 0.9105], ["O", 0.3006, 0.9948, 0.8585], ["O", 0.1621, 0.4899, 0.915], ["Zn", 0.6762, 0.4868, 0.6532], ["O", 0.8237, 0.4388, 0.8591], ["O", 0.8304, 0.6606, 0.6326], ["O", 0.5071, 0.6305, 0.7453], ["Sc", 0.4975, 0.3301, 0.9398], ["Zn", 0.896, 0.97, 0.7863], ["Sc", 0.3171, 0.8392, 0.6557], ["O", 0.02, 0.7281, 0.7415], ["Zn", 0.3239, 0.8394, 0.8704], ["Sc", 0.1592, 0.5781, 0.8182], ["O", 0.1729, 0.8304, 0.9574]]}, "definitions": "The barrier for holes is the channel's valence edge less the insulator's, and that for electrons is the insulator's conduction edge less the channel's. By our own rule, the glass's valence edge passes over one filled level for every 20 anions, which in oxides usually puts it 0.2 to 0.7 eV under the highest, and with nitrogen can put it further. Its conduction edge passes over up to as many empty levels that are spread over fewer than ten atoms.", "run_times": ["r²SCAN and HSE06 on the channel's crystal (4 atoms): 11 s on 16 vCPUs (Intel Xeon).", "melt, quench and vibrations of the glass with PET-MAD, 6 runs (121 atoms): 1,532 to 2,779 s each on 4 vCPUs (AMD EPYC, Intel Xeon).", "r²SCAN relaxation of the glass in the DFT code, 6 runs (121 atoms): 198 to 556 s each on 16 vCPUs (AMD EPYC, Intel Xeon).", "levels of the glass in the DFT code, once with HSE06 and twice with dielectric-dependent PBE0, 6 runs (121 atoms): 420 to 1,261 s each on 16 vCPUs (AMD EPYC, Intel Xeon).", "melt and quench of the insulator on the channel with PET-MAD, 10 runs (309 atoms): 1,055 to 1,613 s each on 16 vCPUs (AMD EPYC, Intel Xeon).", "r²SCAN relaxation of the stack in the DFT code, 10 runs (399 atoms): 296 to 3,161 s each on 16 vCPUs (AMD EPYC, Intel Xeon)."]}